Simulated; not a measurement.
{"formula": "ZrAu2", "space_group": "I4/mmm", "property": "formation and cohesive energy", "units": {"formation energy": "eV per atom", "cohesive energy": "eV per atom"}, "notes": ["These energies are for 0 K, without zero-point motion, and without spin–orbit coupling unless their method names it.", "The starting structure is a calculated one from the Materials Project, with 3 atoms in the primitive cell.", "Each ground state has the lowest of a few collinear magnetic orders, which needn't be the real crystal's.", "A method without structure_from relaxed the crystal itself. Its time sums all of its runs on this crystal, with any search of magnetic orders. A method with structure_from starts from that ground state, whose runs its time leaves out, and so does one with relaxed_again_from, which then relaxes the crystal by its own method. Runs on elements and free atoms, which many crystals share, are mostly left out too. Machines differ, so like runs' times can differ severalfold. K-points are counted before symmetry."], "notes_on_several_methods": [{"methods": ["r²SCAN", "r²SCAN, corrected for spin–orbit coupling"], "note": "Its formation energy is from ω-Zr (space group P6/mmm, lower in r²SCAN than its usual form) and fcc Au (space group Fm-3m)."}], "calculated": {"learned potentials": [{"method": "MACE-MPA-0 (a learned potential that was trained on PBE), at its own relaxed structure and not DFT's", "program": "UPET 0.3.1; MACE 0.3.16; ASE 3.30", "values": {"formation energy": -0.579}, "vCPU_hours": 0.26, "longest_run": "The learned potentials MACE-MPA-0, PET-MAD, PET-OMat and PET-OMATPES, relaxation in each (34 atoms): 36 s on 4 vCPUs (AMD EPYC)", "time_is_shared_with": ["PET-OMATPES", "PET-OMat"]}, {"method": "PET-OMat (a learned potential that was trained on PBE), at its own relaxed structure and not DFT's", "program": "UPET 0.3.1; MACE 0.3.16; ASE 3.30", "values": {"formation energy": -0.62}, "vCPU_hours": 0.26, "longest_run": "The learned potentials MACE-MPA-0, PET-MAD, PET-OMat and PET-OMATPES, relaxation in each (34 atoms): 36 s on 4 vCPUs (AMD EPYC)", "time_is_shared_with": ["PET-OMATPES", "MACE-MPA-0"]}, {"method": "PET-OMATPES (a learned potential that was trained on r²SCAN), at its own relaxed structure and not DFT's", "program": "UPET 0.3.1; MACE 0.3.16; ASE 3.30", "values": {"formation energy": -0.643}, "vCPU_hours": 0.26, "longest_run": "The learned potentials MACE-MPA-0, PET-MAD, PET-OMat and PET-OMATPES, relaxation in each (34 atoms): 36 s on 4 vCPUs (AMD EPYC)", "time_is_shared_with": ["PET-OMat", "MACE-MPA-0"]}], "the local density approximation": [{"method": "LDA", "program": "our DFT code", "notes": ["Its PAW files were made for PBE, and in tests two programs' LDA formation energies typically differed by 0.01 eV per atom, and by 0.02 in oxides."], "values": {"formation energy": -0.665}, "magnetic_order": "none", "vCPU_hours": 0.072, "longest_run": "Our DFT code, LDA relaxation (3 atoms, 4,000 k-points, 5 steps): 13 s on 4 vCPUs (AMD EPYC)"}], "GGAs": [{"method": "BLYP", "program": "our DFT code", "values": {"formation energy": -0.62}, "magnetic_order": "ferromagnetic, undecided", "vCPU_hours": 0.15, "longest_run": "Our DFT code, BLYP single point (6 atoms, 256 k-points, spin-polarised, light settings): 17 s on 4 vCPUs (AMD EPYC)"}, {"method": "PBE", "program": "VASP 6.6.1", "values": {"formation energy": -0.604}, "magnetic_order": "ferromagnetic, undecided"}, {"method": "PBE", "program": "our DFT code", "values": {"formation energy": -0.606}, "magnetic_order": "none", "vCPU_hours": 0.083, "longest_run": "Our DFT code, PBE single point with band energies (3 atoms, 864 k-points, bands at 336 k-points): 17 s on 4 vCPUs (AMD EPYC)"}, {"method": "PBEsol", "program": "our DFT code", "values": {"formation energy": -0.641}, "magnetic_order": "none", "vCPU_hours": 0.076, "longest_run": "Our DFT code, PBEsol relaxation (3 atoms, 4,000 k-points, 5 steps): 12 s on 4 vCPUs (AMD EPYC)"}, {"method": "PBEsol", "program": "VASP 6.6.1", "values": {"formation energy": -0.639}, "magnetic_order": "none"}, {"method": "revPBE", "program": "our DFT code", "values": {"formation energy": -0.589}, "magnetic_order": "ferromagnetic, undecided", "vCPU_hours": 0.35, "longest_run": "Our DFT code, revPBE single point (6 atoms, 288 k-points, spin-polarised, light settings): 71 s on 4 vCPUs (AMD EPYC)"}, {"method": "RPBE", "program": "our DFT code", "values": {"formation energy": -0.583}, "magnetic_order": "antiferromagnetic, undecided", "vCPU_hours": 0.21, "longest_run": "Our DFT code, RPBE single point (6 atoms, 1,944 k-points, spin-polarised): 41 s on 4 vCPUs (AMD EPYC)"}], "GGAs with dispersion forces": [{"method": "BEEF-vdW", "program": "VASP 6.6.1", "values": {"formation energy": -0.53}, "magnetic_order": "ferromagnetic, undecided"}, {"method": "optB86b-vdW", "program": "VASP 6.6.1", "values": {"formation energy": -0.634}, "magnetic_order": "none"}, {"method": "optB88-vdW", "program": "VASP 6.6.1", "values": {"formation energy": -0.636}, "magnetic_order": "none"}, {"method": "PBE+D3", "program": "our DFT code", "values": {"formation energy": -0.622}, "magnetic_order": "none", "vCPU_hours": 0.089, "longest_run": "Our DFT code, PBE+D3 single point with band energies (3 atoms, 864 k-points, bands at 348 k-points): 19 s on 4 vCPUs (AMD EPYC)"}, {"method": "rev-vdW-DF2", "program": "VASP 6.6.1", "values": {"formation energy": -0.635}, "magnetic_order": "none"}, {"method": "revPBE+D3", "program": "our DFT code", "values": {"formation energy": -0.616}, "magnetic_order": "none", "vCPU_hours": 0.09, "longest_run": "Our DFT code, revPBE+D3 single point with band energies (3 atoms, 864 k-points, bands at 348 k-points): 16 s on 4 vCPUs (AMD EPYC)"}, {"method": "rVV10", "program": "VASP 6.6.1", "values": {"formation energy": -0.582}, "magnetic_order": "ferromagnetic, undecided"}, {"method": "vdW-DF-cx", "program": "VASP 6.6.1", "values": {"formation energy": -0.64}, "magnetic_order": "none"}, {"method": "vdW-DF2", "program": "VASP 6.6.1", "values": {"formation energy": -0.565}, "magnetic_order": "ferromagnetic, undecided"}, {"method": "vdW-DF3-opt2", "program": "VASP 6.6.1", "values": {"formation energy": -0.639}, "magnetic_order": "none"}, {"method": "BEEF-vdW, with its ensemble's spread", "program": "VASP 6.6.1", "relaxed_again_from": "r²SCAN", "magnetic_order_of_its_ground_state": "antiferromagnetic, undecided", "uncertainty_of_the_calculation": {"formation energy": 0.15}, "values": {"formation energy": -0.529}}], "meta-GGAs": [{"method": "LAK", "program": "VASP 6.6.1", "values": {"formation energy": -0.537}, "magnetic_order": "ferromagnetic, undecided"}, {"method": "MS2", "program": "VASP 6.6.1", "notes": ["In our tests on magnetic metals, MS2's runs in VASP on one structure settled in states up to 0.17 eV per atom apart."], "values": {"formation energy": -0.652}, "magnetic_order": "ferromagnetic, undecided"}, {"method": "revTPSS", "program": "VASP 6.6.1", "notes": ["In our tests this functional took one or more elements, which it isn't run on, to energies that seem too low by over 0.1 eV per atom. A compound could do the same."], "values": {"formation energy": -0.599}, "magnetic_order": "none"}, {"method": "r²SCAN", "program": "our DFT code", "values": {"formation energy": -0.637, "cohesive energy": 4.82}, "magnetic_order": "antiferromagnetic, undecided", "vCPU_hours": 0.45, "longest_run": "Our DFT code, r²SCAN single point (12 atoms, 144 k-points, spin-polarised, light settings): 37 s on 16 vCPUs (Intel Xeon)"}, {"method": "r²SCAN", "program": "VASP 6.6.1", "values": {"formation energy": -0.634, "cohesive energy": 4.79}, "magnetic_order": "ferromagnetic, undecided"}, {"method": "r²SCAN", "program": "ABINIT 10.8.3", "values": {"formation energy": -0.64}, "magnetic_order": "antiferromagnetic, undecided"}, {"method": "r²SCAN+D3", "program": "our DFT code", "values": {"formation energy": -0.644}, "magnetic_order": "antiferromagnetic, undecided", "vCPU_hours": 0.33, "longest_run": "Our DFT code, r²SCAN+D3 single point (6 atoms, 288 k-points, spin-polarised, light settings): 19 s on 4 vCPUs (AMD EPYC)"}, {"method": "r²SCAN+D4", "program": "our DFT code", "values": {"formation energy": -0.631}, "magnetic_order": "antiferromagnetic, undecided", "vCPU_hours": 0.39, "longest_run": "Our DFT code, r²SCAN+D4 single point (12 atoms, 144 k-points, spin-polarised, light settings): 36 s on 16 vCPUs (Intel Xeon)"}, {"method": "r²SCAN+rVV10", "program": "our DFT code", "notes": ["Its formation energy is from ω-Zr (space group P6/mmm, lower in r²SCAN+rVV10 than its usual form) and fcc Au (space group Fm-3m)."], "values": {"formation energy": -0.639, "cohesive energy": 5.18}, "magnetic_order": "antiferromagnetic, undecided", "vCPU_hours": 0.54, "longest_run": "Our DFT code, r²SCAN+rVV10 relaxation (3 atoms, 4,000 k-points, spin-polarised, 5 steps): 43 s on 16 vCPUs (Intel Xeon)"}, {"method": "SCAN", "program": "VASP 6.6.1", "values": {"formation energy": -0.821}, "magnetic_order": "ferromagnetic, undecided"}, {"method": "r²SCAN+rVV10, corrected for spin–orbit coupling", "program": "our DFT code", "structure_from": "r²SCAN+rVV10", "spin_orbit_shift_from": {"formation energy": "r²SCAN+rVV10+SOC in our DFT code", "cohesive energy": "r²SCAN+rVV10+SOC in our DFT code"}, "notes": ["Its formation energy is from ω-Zr (space group P6/mmm, lower in r²SCAN+rVV10 than its usual form) and fcc Au (space group Fm-3m)."], "values": {"formation energy": -0.669}, "vCPU_hours": 0.25, "longest_run": "Our DFT code, r²SCAN+rVV10+SOC single point with density of states (6 atoms, 216 k-points, 1,728-point k-mesh for the density of states): 57 s on 16 vCPUs (AMD EPYC)"}, {"method": "r²SCAN, corrected for spin–orbit coupling", "program": "our DFT code", "structure_from": "r²SCAN", "spin_orbit_shift_from": {"formation energy": "r²SCAN+SOC in our DFT code", "cohesive energy": "r²SCAN+SOC in our DFT code"}, "values": {"formation energy": -0.668}, "vCPU_hours": 0.26, "longest_run": "Our DFT code, r²SCAN+SOC single point with density of states (6 atoms, 216 k-points, 1,728-point k-mesh for the density of states): 58 s on 16 vCPUs (AMD EPYC)"}], "hybrid functionals": [{"method": "B3LYP", "program": "our DFT code", "values": {"formation energy": -0.622}, "magnetic_order": "ferrimagnetic", "vCPU_hours": 6.8, "longest_run": "Our DFT code, B3LYP relaxation (6 atoms, 216 k-points, spin-polarised, 6 steps): 13 min on 16 vCPUs (AMD EPYC)"}, {"method": "HSE06", "program": "our DFT code", "values": {"formation energy": -0.619}, "magnetic_order": "antiferromagnetic, undecided", "vCPU_hours": 3.7, "longest_run": "Our DFT code, HSE06 relaxation (6 atoms, 216 k-points, spin-polarised, 4 steps): 7.6 min on 16 vCPUs (AMD EPYC)"}, {"method": "HSE06", "program": "VASP 6.6.1", "values": {"formation energy": -0.601}, "magnetic_order": "ferromagnetic"}, {"method": "HSE06+D3", "program": "our DFT code", "values": {"formation energy": -0.645}, "magnetic_order": "antiferromagnetic, undecided", "vCPU_hours": 6.4, "longest_run": "Our DFT code, HSE06+D3 relaxation (6 atoms, 216 k-points, spin-polarised, 6 steps): 13 min on 16 vCPUs (Intel Xeon)"}, {"method": "HSEsol", "program": "our DFT code", "values": {"formation energy": -0.642}, "magnetic_order": "antiferromagnetic, undecided", "vCPU_hours": 5.6, "longest_run": "Our DFT code, HSEsol relaxation (6 atoms, 216 k-points, spin-polarised, 5 steps): 6.4 min on 16 vCPUs (Intel Xeon)"}, {"method": "PBE0", "program": "our DFT code", "values": {"formation energy": -0.622}, "magnetic_order": "antiferromagnetic, undecided", "vCPU_hours": 3.8, "longest_run": "Our DFT code, PBE0 relaxation (6 atoms, 216 k-points, spin-polarised, 4 steps): 5.1 min on 16 vCPUs (Intel Xeon)"}, {"method": "r²SCAN0", "program": "our DFT code", "values": {"formation energy": -0.656}, "magnetic_order": "ferrimagnetic, undecided", "vCPU_hours": 6.0, "longest_run": "Our DFT code, r²SCAN0 relaxation (6 atoms, 216 k-points, spin-polarised, 5 steps): 9.4 min on 16 vCPUs (Intel Xeon)"}, {"method": "r²SCANh", "program": "our DFT code", "values": {"formation energy": -0.646}, "magnetic_order": "ferrimagnetic, undecided", "vCPU_hours": 3.9, "longest_run": "Our DFT code, r²SCANh relaxation (3 atoms, 432 k-points, spin-polarised, 4 steps): 5.8 min on 16 vCPUs (Intel Xeon)"}, {"method": "HSE06, corrected for spin–orbit coupling", "program": "our DFT code", "structure_from": "HSE06", "spin_orbit_shift_from": {"formation energy": "r²SCAN+SOC in our DFT code"}, "values": {"formation energy": -0.651}, "vCPU_hours": 0.3, "longest_run": "Our DFT code, r²SCAN+SOC single point with density of states (6 atoms, 216 k-points, 1,728-point k-mesh for the density of states): 67 s on 16 vCPUs (Intel Xeon)"}], "the RPA": [{"method": "RPA", "program": "VASP 6.6.1", "structure_from": "r²SCAN", "magnetic_order_of_its_ground_state": "antiferromagnetic, undecided", "qualified_as": {"formation energy": "from hcp Zr"}, "uncertainty_of_the_calculation": {"formation energy": 0.03, "cohesive energy": 0.12}, "notes": ["The RPA's orbitals, r²SCAN's and not PBEsol's, were chosen here partly because they matched measured energies and volumes slightly better, in tests that may have included this crystal."], "values": {"formation energy": -0.59, "cohesive energy": 4.76}}]}, "without_a_value": [{"methods": ["AM05 in VASP"], "why": "It gave no result. It stopped with an error."}, {"methods": ["r²SCAN-L in VASP"], "why": "It gave no result. The electrons settled in another state when the bands were calculated."}, {"methods": ["OFR2 in VASP"], "why": "It gave no result. The electrons did not reach self-consistency."}, {"methods": ["AFQMC on cohesion, on r²SCAN in our DFT code"], "why": "Our set-up doesn't run it: As it's set up here, AFQMC walks closed shells at one k-point, so it takes only an insulator without moments, and this crystal isn't one."}, {"methods": ["diffusion Monte Carlo on cohesion, on r²SCAN in our DFT code"], "why": "Our set-up doesn't run it: As it's set up here, diffusion Monte Carlo takes only an insulator without moments, and this crystal isn't one."}]}